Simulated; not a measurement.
{"material": "amorphous Pr₀.₆Mg₀.₄O₁.₃ on GaN", "family": "amorphous insulators on GaN and silicon carbide", "design": {"channel": "GaN", "host": "Pr", "guest": "Mg", "share": 0.4, "nitrogen": 0}, "what": "one periodic stack of amorphous Pr₀.₆Mg₀.₄O₁.₃ and GaN(0001), with two interfaces", "formula": "Ga120Mg19Pr28H18N120O70", "method": "Quenched from the melt with the learned potential PET-MAD, and partly relaxed in r²SCAN (our DFT code) with the channel's inner planes held. The barriers use this stack's line-up, HSE06 edges for the channel, and dielectric-dependent PBE0 edges for the vibrating glass. The channel is two mirrored halves, whose backs are capped with hydrogen and face each other across a gap.", "check_against_measurements": {"summary": "Barriers for holes were compared with 18 photoemission values from three groups, mostly of simple oxides on GaN. A change of insulator within one group's values was 0.63 eV off, against 1.03 eV for predicting no change, but among the metal oxides alone it was hardly better than predicting no change. Barriers for electrons failed the same check (1.6 eV off, no better than no change), and oxynitrides, the interface's own dipole and the other properties are unchecked.", "properties": {"barrier for holes": {"bar": "missed, with an error in a change of 0.63 eV, where 0.5 was allowed and predicting no change gives 1.03", "least_change_taken_as_resolved": "0.65 eV"}}, "failed": {"barrier for electrons": "an error in a change of 1.63 eV, against a bar of 0.50 and 1.60 for predicting no change"}}, "known_limit": "Against 12 measured cases on GaN and SiC, ten of this method's conduction edges were within about 0.8 eV, as often high as low. MgO's was about 3 eV too low, and that of an oxide of Al and Ti 1.5 eV too high. So a change in the barrier for electrons between insulators was no better than predicting none. Where our DFT code holds a lanthanide's 4f shell in the core, it uses pslibrary's PAW files with an added f projector. That projector was set by agreement with VASP, so a repeat in VASP isn't wholly independent.", "caveats": ["The learned potential treated Pr as La. DFT has Pr with its 4f shell in the core, so the edges leave out any 4f levels.", "By our own rule, a cell is partly crystallised if its cations' strongest Bragg peak is over half a perfect crystal's. Glassy ones have 0.15 to 0.4 of it, and some lie between.", "The hybrid's gaps of these glasses can miss those of real films by about 2 eV either way. Silica's is 9.9 eV against a measured 8.9 (Afanas'ev and Stesmans, 2000), and MgO's barriers on GaN are 2.3 eV for holes and 0.1 for electrons, against a measured 1.2 and 2.8 (Supardan and colleagues, 2019)."], "quench_ps": 13.8, "partly_crystallised": false, "strongest_bragg_peak_of_the_cations": 0.314, "barriers_ev": {"electrons": 1.631, "holes": 0.261}, "r2scan_gap_at_one_k_point_ev": 2.103, "largest_force_left_ev_angstrom": 0.084, "structure_from_learned_potential": {"lattice_angstrom": [[9.567, 5.524, 0.0], [-9.567, 5.524, 0.0], [0.0, 0.0, 47.872]], "sites_fractional": [["Ga", 0.9992, 0.5006, 0.5861], ["Ga", 0.1643, 0.8365, 0.5887], ["Ga", 0.0001, 0.9972, 0.5889], ["Ga", 0.1599, 0.329, 0.5869], ["Ga", 0.3316, 0.6619, 0.5733], ["Ga", 0.3346, 0.1634, 0.5867], ["Ga", 0.499, 0.4988, 0.587], ["Ga", 0.6688, 0.8333, 0.5783], ["Ga", 0.4921, 0.9954, 0.5859], ["Ga", 0.6686, 0.3361, 0.5875], ["Ga", 0.8286, 0.6619, 0.5878], ["Ga", 0.8321, 0.1688, 0.5871], ["N", 0.1676, 0.671, 0.572], ["N", 0.3285, 0.996, 0.5723], ["N", 0.1646, 0.1635, 0.5735], ["N", 0.3295, 0.4932, 0.5719], ["N", 0.5005, 0.8321, 0.5712], ["N", 0.5011, 0.3338, 0.573], ["N", 0.6633, 0.664, 0.5722], ["N", 0.8349, 0.0021, 0.5732], ["N", 0.663, 0.1635, 0.5735], ["N", 0.8338, 0.5008, 0.5726], ["N", 0.9962, 0.8302, 0.5742], ["N", 0.9975, 0.3326, 0.5726], ["Ga", 0.1622, 0.6677, 0.5307], ["Ga", 0.3319, 0.9995, 0.5319], ["Ga", 0.1666, 0.1655, 0.5326], ["Ga", 0.3329, 0.4944, 0.5304], ["Ga", 0.502, 0.8368, 0.5293], ["Ga", 0.5004, 0.3323, 0.5324], ["Ga", 0.6667, 0.664, 0.5311], ["Ga", 0.8369, 0.0033, 0.5314], ["Ga", 0.6669, 0.1674, 0.5325], ["Ga", 0.8326, 0.4996, 0.5321], ["Ga", 0.9994, 0.8332, 0.5329], ["Ga", 0.9999, 0.3334, 0.532], ["N", 0.0, 0.5, 0.5185], ["N", 0.1667, 0.8333, 0.5185], ["N", 0.0, 0.0, 0.5185], ["N", 0.1667, 0.3333, 0.5185], ["N", 0.3333, 0.6667, 0.5185], ["N", 0.3333, 0.1667, 0.5185], ["N", 0.5, 0.5, 0.5185], ["N", 0.6667, 0.8333, 0.5185], ["N", 0.5, 0.0, 0.5185], ["N", 0.6667, 0.3333, 0.5185], ["N", 0.8333, 0.6667, 0.5185], ["N", 0.8333, 0.1667, 0.5185], ["Ga", 0.0, 0.5, 0.4776], ["Ga", 0.1667, 0.8333, 0.4776], ["Ga", 0.0, 0.0, 0.4776], ["Ga", 0.1667, 0.3333, 0.4776], ["Ga", 0.3333, 0.6667, 0.4776], ["Ga", 0.3333, 0.1667, 0.4776], ["Ga", 0.5, 0.5, 0.4776], ["Ga", 0.6667, 0.8333, 0.4776], ["Ga", 0.5, 0.0, 0.4776], ["Ga", 0.6667, 0.3333, 0.4776], ["Ga", 0.8333, 0.6667, 0.4776], ["Ga", 0.8333, 0.1667, 0.4776], ["N", 0.1667, 0.6667, 0.4642], ["N", 0.3333, 1.0, 0.4642], ["N", 0.1667, 0.1667, 0.4642], ["N", 0.3333, 0.5, 0.4642], ["N", 0.5, 0.8333, 0.4642], ["N", 0.5, 0.3333, 0.4642], ["N", 0.6667, 0.6667, 0.4642], ["N", 0.8333, 1.0, 0.4642], ["N", 0.6667, 0.1667, 0.4642], ["N", 0.8333, 0.5, 0.4642], ["N", 0.0, 0.8333, 0.4642], ["N", 1.0, 0.3333, 0.4642], ["Ga", 0.1667, 0.6667, 0.4233], ["Ga", 0.3333, 1.0, 0.4233], ["Ga", 0.1667, 0.1667, 0.4233], ["Ga", 0.3333, 0.5, 0.4233], ["Ga", 0.5, 0.8333, 0.4233], ["Ga", 0.5, 0.3333, 0.4233], ["Ga", 0.6667, 0.6667, 0.4233], ["Ga", 0.8333, 1.0, 0.4233], ["Ga", 0.6667, 0.1667, 0.4233], ["Ga", 0.8333, 0.5, 0.4233], ["Ga", 0.0, 0.8333, 0.4233], ["Ga", 1.0, 0.3333, 0.4233], ["N", 0.0, 0.5, 0.41], ["N", 0.1667, 0.8333, 0.41], ["N", 0.0, 0.0, 0.41], ["N", 0.1667, 0.3333, 0.41], ["N", 0.3333, 0.6667, 0.41], ["N", 0.3333, 0.1667, 0.41], ["N", 0.5, 0.5, 0.41], ["N", 0.6667, 0.8333, 0.41], ["N", 0.5, 0.0, 0.41], ["N", 0.6667, 0.3333, 0.41], ["N", 0.8333, 0.6667, 0.41], ["N", 0.8333, 0.1667, 0.41], ["Ga", 0.0, 0.5, 0.3691], ["Ga", 0.1667, 0.8333, 0.3691], ["Ga", 0.0, 0.0, 0.3691], ["Ga", 0.1667, 0.3333, 0.3691], ["Ga", 0.3333, 0.6667, 0.3691], ["Ga", 0.3333, 0.1667, 0.3691], ["Ga", 0.5, 0.5, 0.3691], ["Ga", 0.6667, 0.8333, 0.3691], ["Ga", 0.5, 0.0, 0.3691], ["Ga", 0.6667, 0.3333, 0.3691], ["Ga", 0.8333, 0.6667, 0.3691], ["Ga", 0.8333, 0.1667, 0.3691], ["N", 0.1667, 0.6667, 0.3557], ["N", 0.3333, 1.0, 0.3557], ["N", 0.1667, 0.1667, 0.3557], ["N", 0.3333, 0.5, 0.3557], ["N", 0.5, 0.8333, 0.3557], ["N", 0.5, 0.3333, 0.3557], ["N", 0.6667, 0.6667, 0.3557], ["N", 0.8333, 1.0, 0.3557], ["N", 0.6667, 0.1667, 0.3557], ["N", 0.8333, 0.5, 0.3557], ["N", 0.0, 0.8333, 0.3557], ["N", 1.0, 0.3333, 0.3557], ["H", 0.3333, 1.0, 0.3344], ["H", 0.1667, 0.1667, 0.3344], ["H", 0.3333, 0.5, 0.3344], ["H", 0.5, 0.8333, 0.3344], ["H", 0.6667, 0.6667, 0.3344], ["H", 0.6667, 0.1667, 0.3344], ["H", 0.8333, 0.5, 0.3344], ["H", 0.0, 0.8333, 0.3344], ["H", 1.0, 0.3333, 0.3344], ["Ga", 0.0065, 0.5023, 0.9979], ["Ga", 0.1626, 0.8356, 0.999], ["Ga", 0.003, 0.9977, 0.0012], ["Ga", 0.1654, 0.3296, 0.0018], ["Ga", 0.3299, 0.6631, 0.0006], ["Ga", 0.3411, 0.1701, 0.9995], ["Ga", 0.5003, 0.5035, 0.0006], ["Ga", 0.6676, 0.8323, 0.0005], ["Ga", 0.4987, 0.9982, 0.0084], ["Ga", 0.6721, 0.3381, 0.9994], ["Ga", 0.8371, 0.6671, 0.997], ["Ga", 0.8362, 0.1677, 0.9996], ["N", 0.1676, 0.6704, 0.0131], ["N", 0.3327, 0.0003, 0.0135], ["N", 0.1717, 0.1644, 0.0139], ["N", 0.3329, 0.4999, 0.0142], ["N", 0.4992, 0.8307, 0.0136], ["N", 0.5053, 0.3367, 0.0133], ["N", 0.6709, 0.6681, 0.013], ["N", 0.8343, 0.0001, 0.0134], ["N", 0.667, 0.1677, 0.0131], ["N", 0.8389, 0.5017, 0.012], ["N", 0.9973, 0.83, 0.0138], ["N", 0.9985, 0.334, 0.0135], ["Ga", 0.1661, 0.6668, 0.0538], ["Ga", 0.3304, 0.9999, 0.0551], ["Ga", 0.1673, 0.1663, 0.0545], ["Ga", 0.3335, 0.4998, 0.0546], ["Ga", 0.4999, 0.8306, 0.0554], ["Ga", 0.5007, 0.3338, 0.0541], ["Ga", 0.6683, 0.6666, 0.0539], ["Ga", 0.8339, 0.0002, 0.0542], ["Ga", 0.6693, 0.1695, 0.055], ["Ga", 0.8351, 0.5014, 0.0533], ["Ga", 0.9988, 0.8321, 0.0542], ["Ga", 0.9999, 0.3343, 0.0542], ["N", 0.0, 0.5, 0.0676], ["N", 0.1667, 0.8333, 0.0676], ["N", 0.0, 0.0, 0.0676], ["N", 0.1667, 0.3333, 0.0676], ["N", 0.3333, 0.6667, 0.0676], ["N", 0.3333, 0.1667, 0.0676], ["N", 0.5, 0.5, 0.0676], ["N", 0.6667, 0.8333, 0.0676], ["N", 0.5, 0.0, 0.0676], ["N", 0.6667, 0.3333, 0.0676], ["N", 0.8333, 0.6667, 0.0676], ["N", 0.8333, 0.1667, 0.0676], ["Ga", 0.0, 0.5, 0.1085], ["Ga", 0.1667, 0.8333, 0.1085], ["Ga", 0.0, 0.0, 0.1085], ["Ga", 0.1667, 0.3333, 0.1085], ["Ga", 0.3333, 0.6667, 0.1085], ["Ga", 0.3333, 0.1667, 0.1085], ["Ga", 0.5, 0.5, 0.1085], ["Ga", 0.6667, 0.8333, 0.1085], ["Ga", 0.5, 0.0, 0.1085], ["Ga", 0.6667, 0.3333, 0.1085], ["Ga", 0.8333, 0.6667, 0.1085], ["Ga", 0.8333, 0.1667, 0.1085], ["N", 0.1667, 0.6667, 0.1219], ["N", 0.3333, 1.0, 0.1219], ["N", 0.1667, 0.1667, 0.1219], ["N", 0.3333, 0.5, 0.1219], ["N", 0.5, 0.8333, 0.1219], ["N", 0.5, 0.3333, 0.1219], ["N", 0.6667, 0.6667, 0.1219], ["N", 0.8333, 1.0, 0.1219], ["N", 0.6667, 0.1667, 0.1219], ["N", 0.8333, 0.5, 0.1219], ["N", 0.0, 0.8333, 0.1219], ["N", 1.0, 0.3333, 0.1219], ["Ga", 0.1667, 0.6667, 0.1628], ["Ga", 0.3333, 1.0, 0.1628], ["Ga", 0.1667, 0.1667, 0.1628], ["Ga", 0.3333, 0.5, 0.1628], ["Ga", 0.5, 0.8333, 0.1628], ["Ga", 0.5, 0.3333, 0.1628], ["Ga", 0.6667, 0.6667, 0.1628], ["Ga", 0.8333, 1.0, 0.1628], ["Ga", 0.6667, 0.1667, 0.1628], ["Ga", 0.8333, 0.5, 0.1628], ["Ga", 0.0, 0.8333, 0.1628], ["Ga", 1.0, 0.3333, 0.1628], ["N", 0.0, 0.5, 0.1761], ["N", 0.1667, 0.8333, 0.1761], ["N", 0.0, 0.0, 0.1761], ["N", 0.1667, 0.3333, 0.1761], ["N", 0.3333, 0.6667, 0.1761], ["N", 0.3333, 0.1667, 0.1761], ["N", 0.5, 0.5, 0.1761], ["N", 0.6667, 0.8333, 0.1761], ["N", 0.5, 0.0, 0.1761], ["N", 0.6667, 0.3333, 0.1761], ["N", 0.8333, 0.6667, 0.1761], ["N", 0.8333, 0.1667, 0.1761], ["Ga", 0.0, 0.5, 0.217], ["Ga", 0.1667, 0.8333, 0.217], ["Ga", 0.0, 0.0, 0.217], ["Ga", 0.1667, 0.3333, 0.217], ["Ga", 0.3333, 0.6667, 0.217], ["Ga", 0.3333, 0.1667, 0.217], ["Ga", 0.5, 0.5, 0.217], ["Ga", 0.6667, 0.8333, 0.217], ["Ga", 0.5, 0.0, 0.217], ["Ga", 0.6667, 0.3333, 0.217], ["Ga", 0.8333, 0.6667, 0.217], ["Ga", 0.8333, 0.1667, 0.217], ["N", 0.1667, 0.6667, 0.2304], ["N", 0.3333, 1.0, 0.2304], ["N", 0.1667, 0.1667, 0.2304], ["N", 0.3333, 0.5, 0.2304], ["N", 0.5, 0.8333, 0.2304], ["N", 0.5, 0.3333, 0.2304], ["N", 0.6667, 0.6667, 0.2304], ["N", 0.8333, 1.0, 0.2304], ["N", 0.6667, 0.1667, 0.2304], ["N", 0.8333, 0.5, 0.2304], ["N", 0.0, 0.8333, 0.2304], ["N", 1.0, 0.3333, 0.2304], ["H", 0.3333, 1.0, 0.2517], ["H", 0.1667, 0.1667, 0.2517], ["H", 0.3333, 0.5, 0.2517], ["H", 0.5, 0.8333, 0.2517], ["H", 0.6667, 0.6667, 0.2517], ["H", 0.6667, 0.1667, 0.2517], ["H", 0.8333, 0.5, 0.2517], ["H", 0.0, 0.8333, 0.2517], ["H", 1.0, 0.3333, 0.2517], ["O", 0.7121, 0.4824, 0.785], ["O", 0.0402, 0.5172, 0.9593], ["Mg", 0.2139, 0.3953, 0.681], ["O", 0.5073, 0.5114, 0.9625], ["Pr", 0.1209, 0.9902, 0.8331], ["O", 0.4833, 0.9682, 0.6233], ["O", 0.583, 0.6584, 0.7668], ["Mg", 0.7059, 0.3078, 0.7925], ["O", 0.1561, 0.3195, 0.6253], ["O", 0.2148, 0.4335, 0.9077], ["Pr", 0.6289, 0.1336, 0.9353], ["O", 0.5945, 0.1623, 0.6716], ["O", 0.6087, 0.3864, 0.712], ["O", 0.1689, 0.8292, 0.6274], ["Pr", 0.734, 0.8585, 0.8705], ["O", 0.3088, 0.2929, 0.8528], ["O", 0.0525, 0.1466, 0.8024], ["Pr", 0.3664, 0.2733, 0.7224], ["O", 0.8271, 0.2734, 0.9075], ["Mg", 0.1845, 0.1552, 0.7756], ["Mg", 0.8635, 0.0465, 0.8178], ["O", 0.5371, 0.1269, 0.8899], ["O", 0.1546, 0.3131, 0.9643], ["Pr", 0.347, 0.5276, 0.8692], ["Pr", 0.0847, 0.3716, 0.8124], ["O", 0.8514, 0.9523, 0.9117], ["Mg", 0.3855, 0.9392, 0.7521], ["O", 0.659, 0.8369, 0.9616], ["O", 0.4233, 0.7844, 0.7358], ["Pr", 0.9947, 0.2347, 0.7266], ["O", 0.1078, 0.6887, 0.9086], ["O", 0.8736, 0.1087, 0.8572], ["O", 0.4231, 0.907, 0.9327], ["O", 0.11, 0.855, 0.6932], ["Pr", 0.6809, 0.8103, 0.7304], ["O", 0.8098, 0.1445, 0.9618], ["O", 0.3241, 0.6578, 0.9617], ["Mg", 0.9891, 0.1553, 0.6416], ["O", 0.3532, 0.3348, 0.6756], ["O", 0.7648, 0.057, 0.7358], ["Pr", 0.3404, 0.5553, 0.7606], ["O", 0.1691, 0.5406, 0.6725], ["O", 0.0145, 0.2328, 0.6793], ["O", 0.0669, 0.4179, 0.8573], ["Mg", 0.2202, 0.7422, 0.944], ["O", 0.8673, 0.5568, 0.6752], ["Mg", 0.8393, 0.9965, 0.9501], ["O", 0.9819, 0.9892, 0.6271], ["O", 0.3921, 0.0697, 0.7191], ["Pr", 0.6395, 0.1817, 0.7171], ["O", 0.8795, 0.7883, 0.7481], ["Pr", 0.0502, 0.6289, 0.8587], ["Pr", 0.7959, 0.7148, 0.7941], ["Mg", 0.7151, 0.073, 0.7748], ["O", 0.0063, 0.0018, 0.9628], ["O", 0.2203, 0.9542, 0.874], ["O", 0.3418, 0.161, 0.6247], ["Pr", 0.3911, 0.8814, 0.8833], ["Pr", 0.8804, 0.499, 0.9259], ["O", 0.1541, 0.8503, 0.9614], ["Mg", 0.0802, 0.9086, 0.7318], ["O", 0.8799, 0.8816, 0.8329], ["O", 0.5703, 0.421, 0.9085], ["O", 0.345, 0.342, 0.7685], ["Pr", 0.666, 0.6612, 0.9304], ["O", 0.5968, 0.5977, 0.8491], ["O", 0.4783, 0.4928, 0.6246], ["O", 0.1223, 0.1035, 0.7372], ["O", 0.8376, 0.6856, 0.8971], ["Mg", 0.6462, 0.1415, 0.635], ["O", 0.2947, 0.698, 0.8518], ["Mg", 0.16, 0.7362, 0.7866], ["Pr", 0.3669, 0.2014, 0.8882], ["Pr", 0.9249, 0.3953, 0.6608], ["O", 0.7049, 0.9174, 0.7945], ["O", 0.7361, 0.6992, 0.6935], ["O", 0.5174, 0.7283, 0.9028], ["Pr", 0.7276, 0.2185, 0.8574], ["O", 0.7908, 0.6463, 0.6248], ["Mg", 0.5136, 0.3551, 0.948], ["O", 0.1724, 0.8157, 0.7495], ["Mg", 0.4446, 0.0741, 0.8023], ["O", 0.0467, 0.7545, 0.8166], ["Mg", 0.3206, 0.3141, 0.6362], ["O", 0.041, 0.5277, 0.6227], ["O", 0.2329, 0.4194, 0.7216], ["Mg", 0.193, 0.4756, 0.9456], ["O", 0.5729, 0.1278, 0.7689], ["Pr", 0.2747, 0.6897, 0.6365], ["O", 0.817, 0.4603, 0.8637], ["O", 0.6878, 0.3343, 0.6254], ["Mg", 0.693, 0.5286, 0.8737], ["Mg", 0.1799, 0.1682, 0.9508], ["O", 0.14, 0.5492, 0.7799], ["O", 0.8418, 0.6624, 0.9581], ["Pr", 0.0122, 0.2292, 0.8951], ["Pr", 0.6303, 0.4709, 0.658], ["O", 0.3462, 0.5189, 0.8136], ["Pr", 0.4636, 0.3839, 0.8116], ["O", 0.882, 0.3706, 0.7161], ["O", 0.3655, 0.8762, 0.7936], ["Pr", 0.3449, 0.0224, 0.6634], ["O", 0.5779, 0.9324, 0.8518], ["O", 0.5712, 0.2358, 0.8247], ["O", 0.8325, 0.1712, 0.6259], ["O", 0.8293, 0.2291, 0.8018], ["Pr", 0.4805, 0.7778, 0.8143], ["Pr", 0.2126, 0.7079, 0.7098], ["Pr", 0.0397, 0.8768, 0.9213], ["O", 0.3481, 0.8241, 0.6736], ["O", 0.2901, 0.105, 0.8003], ["O", 0.1582, 0.1259, 0.9113], ["Pr", 0.949, 0.7959, 0.6572], ["Mg", 0.4868, 0.7797, 0.9407], ["O", 0.6734, 0.3366, 0.9602], ["Pr", 0.8166, 0.5659, 0.7228], ["O", 0.3567, 0.1833, 0.9607]]}, "structure_after_r2scan": {"lattice_angstrom": [[9.567, 5.524, 0.0], [-9.567, 5.524, 0.0], [0.0, 0.0, 47.872]], "sites_fractional": [["Ga", 0.0007, 0.5027, 0.5864], ["Ga", 0.1646, 0.8389, 0.5892], ["Ga", 0.9988, 0.9967, 0.5906], ["Ga", 0.1576, 0.3281, 0.587], ["Ga", 0.3307, 0.6612, 0.5743], ["Ga", 0.3362, 0.1648, 0.5873], ["Ga", 0.4998, 0.4991, 0.5879], ["Ga", 0.6693, 0.8333, 0.5796], ["Ga", 0.4932, 0.9955, 0.5861], ["Ga", 0.6701, 0.3372, 0.587], ["Ga", 0.8285, 0.662, 0.5894], ["Ga", 0.83, 0.1697, 0.588], ["N", 0.1687, 0.6735, 0.572], ["N", 0.3301, 0.9978, 0.5725], ["N", 0.1644, 0.1627, 0.574], ["N", 0.3292, 0.4929, 0.5722], ["N", 0.5004, 0.8311, 0.5714], ["N", 0.502, 0.3349, 0.573], ["N", 0.6636, 0.6643, 0.5726], ["N", 0.8347, 0.0031, 0.5739], ["N", 0.6627, 0.1639, 0.5732], ["N", 0.8354, 0.5029, 0.5727], ["N", 0.9956, 0.831, 0.5748], ["N", 0.996, 0.3328, 0.5727], ["Ga", 0.1627, 0.6681, 0.531], ["Ga", 0.332, 0.9999, 0.5323], ["Ga", 0.1663, 0.165, 0.5332], ["Ga", 0.3329, 0.4945, 0.531], ["Ga", 0.502, 0.8364, 0.5299], ["Ga", 0.5004, 0.3325, 0.5327], ["Ga", 0.6667, 0.6641, 0.5317], ["Ga", 0.8369, 0.0035, 0.5322], ["Ga", 0.6669, 0.1674, 0.5326], ["Ga", 0.833, 0.5004, 0.5325], ["Ga", 0.999, 0.8332, 0.5336], ["Ga", 0.9994, 0.3333, 0.5324], ["N", 0.0, 0.5, 0.5185], ["N", 0.1667, 0.8333, 0.5185], ["N", 0.0, 0.0, 0.5185], ["N", 0.1667, 0.3333, 0.5185], ["N", 0.3333, 0.6667, 0.5185], ["N", 0.3333, 0.1667, 0.5185], ["N", 0.5, 0.5, 0.5185], ["N", 0.6667, 0.8333, 0.5185], ["N", 0.5, 0.0, 0.5185], ["N", 0.6667, 0.3333, 0.5185], ["N", 0.8333, 0.6667, 0.5185], ["N", 0.8333, 0.1667, 0.5185], ["Ga", 0.0, 0.5, 0.4776], ["Ga", 0.1667, 0.8333, 0.4776], ["Ga", 0.0, 0.0, 0.4776], ["Ga", 0.1667, 0.3333, 0.4776], ["Ga", 0.3333, 0.6667, 0.4776], ["Ga", 0.3333, 0.1667, 0.4776], ["Ga", 0.5, 0.5, 0.4776], ["Ga", 0.6667, 0.8333, 0.4776], ["Ga", 0.5, 0.0, 0.4776], ["Ga", 0.6667, 0.3333, 0.4776], ["Ga", 0.8333, 0.6667, 0.4776], ["Ga", 0.8333, 0.1667, 0.4776], ["N", 0.1667, 0.6667, 0.4642], ["N", 0.3333, 1.0, 0.4642], ["N", 0.1667, 0.1667, 0.4642], ["N", 0.3333, 0.5, 0.4642], ["N", 0.5, 0.8333, 0.4642], ["N", 0.5, 0.3333, 0.4642], ["N", 0.6667, 0.6667, 0.4642], ["N", 0.8333, 1.0, 0.4642], ["N", 0.6667, 0.1667, 0.4642], ["N", 0.8333, 0.5, 0.4642], ["N", 0.0, 0.8333, 0.4642], ["N", 1.0, 0.3333, 0.4642], ["Ga", 0.1667, 0.6667, 0.4233], ["Ga", 0.3333, 1.0, 0.4233], ["Ga", 0.1667, 0.1667, 0.4233], ["Ga", 0.3333, 0.5, 0.4233], ["Ga", 0.5, 0.8333, 0.4233], ["Ga", 0.5, 0.3333, 0.4233], ["Ga", 0.6667, 0.6667, 0.4233], ["Ga", 0.8333, 1.0, 0.4233], ["Ga", 0.6667, 0.1667, 0.4233], ["Ga", 0.8333, 0.5, 0.4233], ["Ga", 0.0, 0.8333, 0.4233], ["Ga", 1.0, 0.3333, 0.4233], ["N", 0.0, 0.5, 0.41], ["N", 0.1667, 0.8333, 0.41], ["N", 0.0, 0.0, 0.41], ["N", 0.1667, 0.3333, 0.41], ["N", 0.3333, 0.6667, 0.41], ["N", 0.3333, 0.1667, 0.41], ["N", 0.5, 0.5, 0.41], ["N", 0.6667, 0.8333, 0.41], ["N", 0.5, 0.0, 0.41], ["N", 0.6667, 0.3333, 0.41], ["N", 0.8333, 0.6667, 0.41], ["N", 0.8333, 0.1667, 0.41], ["Ga", 0.0, 0.5, 0.3691], ["Ga", 0.1667, 0.8333, 0.3691], ["Ga", 0.0, 0.0, 0.3691], ["Ga", 0.1667, 0.3333, 0.3691], ["Ga", 0.3333, 0.6667, 0.3691], ["Ga", 0.3333, 0.1667, 0.3691], ["Ga", 0.5, 0.5, 0.3691], ["Ga", 0.6667, 0.8333, 0.3691], ["Ga", 0.5, 0.0, 0.3691], ["Ga", 0.6667, 0.3333, 0.3691], ["Ga", 0.8333, 0.6667, 0.3691], ["Ga", 0.8333, 0.1667, 0.3691], ["N", 0.1667, 0.6667, 0.3557], ["N", 0.3333, 1.0, 0.3557], ["N", 0.1667, 0.1667, 0.3557], ["N", 0.3333, 0.5, 0.3557], ["N", 0.5, 0.8333, 0.3557], ["N", 0.5, 0.3333, 0.3557], ["N", 0.6667, 0.6667, 0.3557], ["N", 0.8333, 1.0, 0.3557], ["N", 0.6667, 0.1667, 0.3557], ["N", 0.8333, 0.5, 0.3557], ["N", 0.0, 0.8333, 0.3557], ["N", 1.0, 0.3333, 0.3557], ["H", 0.3333, 1.0, 0.3344], ["H", 0.1667, 0.1667, 0.3344], ["H", 0.3333, 0.5, 0.3344], ["H", 0.5, 0.8333, 0.3344], ["H", 0.6667, 0.6667, 0.3344], ["H", 0.6667, 0.1667, 0.3344], ["H", 0.8333, 0.5, 0.3344], ["H", 0.0, 0.8333, 0.3344], ["H", 1.0, 0.3333, 0.3344], ["Ga", 0.0039, 0.5019, 0.9969], ["Ga", 0.1617, 0.8357, 0.9985], ["Ga", 0.002, 0.9985, 0.001], ["Ga", 0.1642, 0.3307, 0.0011], ["Ga", 0.3282, 0.664, 0.9996], ["Ga", 0.3393, 0.17, 0.9995], ["Ga", 0.4985, 0.5028, 0.0007], ["Ga", 0.6662, 0.8321, 0.0001], ["Ga", 0.4988, 0.9997, 0.0077], ["Ga", 0.6699, 0.3388, 0.9987], ["Ga", 0.8367, 0.6683, 0.9963], ["Ga", 0.833, 0.1677, 0.9999], ["N", 0.1659, 0.67, 0.0127], ["N", 0.3319, 0.0004, 0.0135], ["N", 0.1704, 0.1656, 0.0138], ["N", 0.3313, 0.5013, 0.0139], ["N", 0.4982, 0.8312, 0.0133], ["N", 0.504, 0.3366, 0.0134], ["N", 0.6703, 0.6683, 0.0129], ["N", 0.833, 0.9999, 0.0134], ["N", 0.6656, 0.1698, 0.0135], ["N", 0.8373, 0.5025, 0.0116], ["N", 0.9968, 0.8308, 0.0136], ["N", 0.9975, 0.3344, 0.0133], ["Ga", 0.1657, 0.6668, 0.0534], ["Ga", 0.3304, 0.9998, 0.0547], ["Ga", 0.1672, 0.1666, 0.0542], ["Ga", 0.3331, 0.5, 0.0543], ["Ga", 0.4996, 0.8307, 0.0549], ["Ga", 0.5008, 0.3339, 0.0539], ["Ga", 0.6684, 0.6667, 0.0535], ["Ga", 0.8337, 0.0, 0.054], ["Ga", 0.6687, 0.1696, 0.0548], ["Ga", 0.8348, 0.5015, 0.0528], ["Ga", 0.9986, 0.832, 0.0538], ["Ga", 0.9999, 0.3345, 0.0538], ["N", 0.0, 0.5, 0.0676], ["N", 0.1667, 0.8333, 0.0676], ["N", 0.0, 0.0, 0.0676], ["N", 0.1667, 0.3333, 0.0676], ["N", 0.3333, 0.6667, 0.0676], ["N", 0.3333, 0.1667, 0.0676], ["N", 0.5, 0.5, 0.0676], ["N", 0.6667, 0.8333, 0.0676], ["N", 0.5, 0.0, 0.0676], ["N", 0.6667, 0.3333, 0.0676], ["N", 0.8333, 0.6667, 0.0676], ["N", 0.8333, 0.1667, 0.0676], ["Ga", 0.0, 0.5, 0.1085], ["Ga", 0.1667, 0.8333, 0.1085], ["Ga", 0.0, 0.0, 0.1085], ["Ga", 0.1667, 0.3333, 0.1085], ["Ga", 0.3333, 0.6667, 0.1085], ["Ga", 0.3333, 0.1667, 0.1085], ["Ga", 0.5, 0.5, 0.1085], ["Ga", 0.6667, 0.8333, 0.1085], ["Ga", 0.5, 0.0, 0.1085], ["Ga", 0.6667, 0.3333, 0.1085], ["Ga", 0.8333, 0.6667, 0.1085], ["Ga", 0.8333, 0.1667, 0.1085], ["N", 0.1667, 0.6667, 0.1219], ["N", 0.3333, 1.0, 0.1219], ["N", 0.1667, 0.1667, 0.1219], ["N", 0.3333, 0.5, 0.1219], ["N", 0.5, 0.8333, 0.1219], ["N", 0.5, 0.3333, 0.1219], ["N", 0.6667, 0.6667, 0.1219], ["N", 0.8333, 1.0, 0.1219], ["N", 0.6667, 0.1667, 0.1219], ["N", 0.8333, 0.5, 0.1219], ["N", 0.0, 0.8333, 0.1219], ["N", 1.0, 0.3333, 0.1219], ["Ga", 0.1667, 0.6667, 0.1628], ["Ga", 0.3333, 1.0, 0.1628], ["Ga", 0.1667, 0.1667, 0.1628], ["Ga", 0.3333, 0.5, 0.1628], ["Ga", 0.5, 0.8333, 0.1628], ["Ga", 0.5, 0.3333, 0.1628], ["Ga", 0.6667, 0.6667, 0.1628], ["Ga", 0.8333, 1.0, 0.1628], ["Ga", 0.6667, 0.1667, 0.1628], ["Ga", 0.8333, 0.5, 0.1628], ["Ga", 0.0, 0.8333, 0.1628], ["Ga", 1.0, 0.3333, 0.1628], ["N", 0.0, 0.5, 0.1761], ["N", 0.1667, 0.8333, 0.1761], ["N", 0.0, 0.0, 0.1761], ["N", 0.1667, 0.3333, 0.1761], ["N", 0.3333, 0.6667, 0.1761], ["N", 0.3333, 0.1667, 0.1761], ["N", 0.5, 0.5, 0.1761], ["N", 0.6667, 0.8333, 0.1761], ["N", 0.5, 0.0, 0.1761], ["N", 0.6667, 0.3333, 0.1761], ["N", 0.8333, 0.6667, 0.1761], ["N", 0.8333, 0.1667, 0.1761], ["Ga", 0.0, 0.5, 0.217], ["Ga", 0.1667, 0.8333, 0.217], ["Ga", 0.0, 0.0, 0.217], ["Ga", 0.1667, 0.3333, 0.217], ["Ga", 0.3333, 0.6667, 0.217], ["Ga", 0.3333, 0.1667, 0.217], ["Ga", 0.5, 0.5, 0.217], ["Ga", 0.6667, 0.8333, 0.217], ["Ga", 0.5, 0.0, 0.217], ["Ga", 0.6667, 0.3333, 0.217], ["Ga", 0.8333, 0.6667, 0.217], ["Ga", 0.8333, 0.1667, 0.217], ["N", 0.1667, 0.6667, 0.2304], ["N", 0.3333, 1.0, 0.2304], ["N", 0.1667, 0.1667, 0.2304], ["N", 0.3333, 0.5, 0.2304], ["N", 0.5, 0.8333, 0.2304], ["N", 0.5, 0.3333, 0.2304], ["N", 0.6667, 0.6667, 0.2304], ["N", 0.8333, 1.0, 0.2304], ["N", 0.6667, 0.1667, 0.2304], ["N", 0.8333, 0.5, 0.2304], ["N", 0.0, 0.8333, 0.2304], ["N", 1.0, 0.3333, 0.2304], ["H", 0.3333, 1.0, 0.2517], ["H", 0.1667, 0.1667, 0.2517], ["H", 0.3333, 0.5, 0.2517], ["H", 0.5, 0.8333, 0.2517], ["H", 0.6667, 0.6667, 0.2517], ["H", 0.6667, 0.1667, 0.2517], ["H", 0.8333, 0.5, 0.2517], ["H", 0.0, 0.8333, 0.2517], ["H", 1.0, 0.3333, 0.2517], ["O", 0.7254, 0.4895, 0.7786], ["O", 0.0322, 0.5133, 0.9587], ["Mg", 0.2082, 0.4024, 0.6809], ["O", 0.5, 0.5063, 0.963], ["Pr", 0.1169, 0.9898, 0.8317], ["O", 0.4884, 0.9625, 0.6232], ["O", 0.5691, 0.6573, 0.7738], ["Mg", 0.7045, 0.3168, 0.7915], ["O", 0.1482, 0.315, 0.6251], ["O", 0.209, 0.4446, 0.9061], ["Pr", 0.6322, 0.1429, 0.9334], ["O", 0.5789, 0.1889, 0.6707], ["O", 0.5926, 0.3895, 0.7126], ["O", 0.176, 0.8412, 0.6275], ["Pr", 0.7408, 0.8669, 0.8707], ["O", 0.3046, 0.3, 0.8523], ["O", 0.0494, 0.1499, 0.8032], ["Pr", 0.3512, 0.2745, 0.7227], ["O", 0.8349, 0.2759, 0.908], ["Mg", 0.1764, 0.1574, 0.7755], ["Mg", 0.8573, 0.0469, 0.8169], ["O", 0.5478, 0.1401, 0.8877], ["O", 0.1557, 0.3174, 0.9637], ["Pr", 0.357, 0.5362, 0.8687], ["Pr", 0.0816, 0.3727, 0.8125], ["O", 0.8592, 0.9737, 0.9115], ["Mg", 0.379, 0.9467, 0.7534], ["O", 0.6563, 0.8338, 0.9613], ["O", 0.4197, 0.7864, 0.738], ["Pr", 0.9862, 0.2459, 0.7261], ["O", 0.0971, 0.6983, 0.9084], ["O", 0.8742, 0.1129, 0.8564], ["O", 0.4269, 0.9128, 0.9302], ["O", 0.1027, 0.86, 0.6929], ["Pr", 0.6808, 0.8257, 0.7375], ["O", 0.7947, 0.1373, 0.963], ["O", 0.3212, 0.6636, 0.9607], ["Mg", 0.9815, 0.1565, 0.6424], ["O", 0.3351, 0.3232, 0.6756], ["O", 0.755, 0.069, 0.7349], ["Pr", 0.332, 0.5566, 0.7608], ["O", 0.167, 0.5528, 0.6734], ["O", 0.0049, 0.2463, 0.6789], ["O", 0.0326, 0.4125, 0.8556], ["Mg", 0.2247, 0.7557, 0.9416], ["O", 0.8463, 0.5536, 0.6765], ["Mg", 0.8356, 0.9998, 0.9499], ["O", 0.9745, 0.9875, 0.6287], ["O", 0.3802, 0.0736, 0.7194], ["Pr", 0.6288, 0.1908, 0.7172], ["O", 0.8754, 0.7917, 0.7521], ["Pr", 0.0572, 0.6378, 0.8588], ["Pr", 0.792, 0.7111, 0.7963], ["Mg", 0.7131, 0.0873, 0.7743], ["O", 0.0039, 0.0055, 0.9627], ["O", 0.2317, 0.9608, 0.8706], ["O", 0.3487, 0.1687, 0.6252], ["Pr", 0.405, 0.8952, 0.8805], ["Pr", 0.8783, 0.5026, 0.9237], ["O", 0.1562, 0.8556, 0.9612], ["Mg", 0.0679, 0.9098, 0.7327], ["O", 0.8746, 0.8839, 0.8322], ["O", 0.5602, 0.4254, 0.9078], ["O", 0.3338, 0.3454, 0.7683], ["Pr", 0.6572, 0.6574, 0.9308], ["O", 0.597, 0.5959, 0.8463], ["O", 0.4752, 0.489, 0.6253], ["O", 0.1086, 0.1059, 0.7372], ["O", 0.8249, 0.7036, 0.8965], ["Mg", 0.6372, 0.1407, 0.6368], ["O", 0.2945, 0.6971, 0.8529], ["Mg", 0.1561, 0.7389, 0.7869], ["Pr", 0.3682, 0.2023, 0.8857], ["Pr", 0.9274, 0.4097, 0.6603], ["O", 0.7074, 0.9268, 0.7903], ["O", 0.7468, 0.7309, 0.6987], ["O", 0.5236, 0.7304, 0.9022], ["Pr", 0.7483, 0.2431, 0.8567], ["O", 0.785, 0.6432, 0.6259], ["Mg", 0.5058, 0.3529, 0.9472], ["O", 0.1667, 0.8204, 0.75], ["Mg", 0.4458, 0.0832, 0.8037], ["O", 0.04, 0.7543, 0.8171], ["Mg", 0.3133, 0.3142, 0.6362], ["O", 0.0487, 0.5359, 0.6224], ["O", 0.2267, 0.4248, 0.7213], ["Mg", 0.1858, 0.4782, 0.9444], ["O", 0.5672, 0.1364, 0.7686], ["Pr", 0.2812, 0.7116, 0.6377], ["O", 0.823, 0.4749, 0.8706], ["O", 0.6938, 0.3352, 0.6245], ["Mg", 0.6906, 0.5369, 0.8735], ["Mg", 0.1795, 0.1711, 0.95], ["O", 0.1361, 0.5518, 0.78], ["O", 0.843, 0.6691, 0.9574], ["Pr", 0.0142, 0.23, 0.8937], ["Pr", 0.614, 0.4356, 0.6584], ["O", 0.3361, 0.5217, 0.8147], ["Pr", 0.454, 0.3895, 0.8109], ["O", 0.871, 0.3785, 0.7181], ["O", 0.3633, 0.8824, 0.7948], ["Pr", 0.3212, 0.0255, 0.6659], ["O", 0.5836, 0.9293, 0.8499], ["O", 0.5764, 0.2549, 0.8247], ["O", 0.8266, 0.1738, 0.6268], ["O", 0.8252, 0.2363, 0.8023], ["Pr", 0.4827, 0.7794, 0.8124], ["Pr", 0.2143, 0.7192, 0.7105], ["Pr", 0.0309, 0.8795, 0.9218], ["O", 0.3549, 0.8447, 0.6754], ["O", 0.2887, 0.1106, 0.7996], ["O", 0.1635, 0.1273, 0.9107], ["Pr", 0.9113, 0.7882, 0.6625], ["Mg", 0.4865, 0.7839, 0.9394], ["O", 0.6681, 0.3379, 0.9594], ["Pr", 0.8007, 0.5657, 0.7264], ["O", 0.3533, 0.1824, 0.9611]]}, "definitions": "The barrier for holes is the channel's valence edge less the insulator's, and that for electrons is the insulator's conduction edge less the channel's. By our own rule, the glass's valence edge passes over one filled level for every 20 anions, which in oxides usually puts it 0.2 to 0.7 eV under the highest, and with nitrogen can put it further. Its conduction edge passes over up to as many empty levels that are spread over fewer than ten atoms.", "run_times": ["r²SCAN and HSE06 on the channel's crystal in our DFT code (4 atoms): 11 s on 16 vCPUs (Intel Xeon).", "melt, quench and vibrations of the glass with PET-MAD, 6 runs (99 atoms): 1,389 to 1,573 s each on 4 vCPUs (AMD EPYC).", "r²SCAN relaxation of the glass in our DFT code, 6 runs (99 atoms): 199 to 1,887 s each on 16 vCPUs (Intel Xeon).", "levels of the glass in our DFT code, once with HSE06 and twice with dielectric-dependent PBE0, 6 runs (99 atoms): 348 to 487 s each on 16 vCPUs (Intel Xeon).", "melt and quench of the insulator on the channel with PET-MAD, 10 runs (285 atoms): 791 to 1,974 s each on 16 vCPUs (AMD EPYC, Intel Xeon).", "r²SCAN relaxation of the stack in our DFT code, 10 runs (375 atoms): 391 to 1,023 s each on 16 vCPUs (AMD EPYC, Intel Xeon)."]}